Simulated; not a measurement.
{"formula": "AgAlSnS4", "space_group": "I-4", "property": "elastic stiffness", "method": {"name": "r²SCAN, from the stresses under strains of about 1% with the atoms relaxed, at 0 K", "program": "dft", "known_error": "In our tests of r²SCAN on semiconductors and insulators without moments, the bulk modulus was typically 6% from the measured one (167 crystals), and the shear modulus 4%, mostly too high (57)."}, "notes": ["The constants are the independent ones, in Voigt's notation, with x along a and y in the plane of a and b.", "The first three moduli are a polycrystal's, as Hill's means of Reuss's and Voigt's bounds, and they give the sound speeds and the Debye temperature. The hydrostatic bulk modulus is a single crystal's, in the limit of zero pressure. The minimum conductivity is Cahill's estimate of what vibrations alone would carry in the same solid fully disordered, at high temperature, and isn't the crystal's.", "An elastically stable crystal can still have unstable vibrations.", "The values leave out spin–orbit coupling.", "The remaining notes are on the crystal's structure and ground state.", "r²SCAN puts Cu's and Ag's filled d levels too high, so such a compound's gap is typically 0.6 to 1.1 eV too narrow, and can close."], "structure": {"cell": {"a": 5.787, "c": 10.107}, "sites": [["Ag", "2a", 0, 0, 0], ["Al", "2c", 0, 0.5, 0.25], ["Sn", "2b", 0, 0, 0.5], ["S", "8g", 0.2292, 0.2493, 0.3603]], "relaxed_in": "r²SCAN", "starting_structure": "a calculated one, made by putting other elements into a structure from the Materials Project or the Crystallography Open Database and relaxing it with the learned potential PET-OMat"}, "values": {"bulk_modulus_GPa": 35.6, "shear_modulus_GPa": 16.6, "young_modulus_GPa": 43.1, "poisson_ratio": 0.3, "elastically_stable": true, "elastic_constants_GPa": {"C11": 50.8, "C12": 21.3, "C13": 32.3, "C33": 49.7, "C44": 24.9, "C66": 20.6, "C16": -0.2}, "density_g_per_cm3": 3.75, "hydrostatic_bulk_modulus_GPa": 35.4, "bulk_modulus_bounds_GPa": [35.4, 35.9], "shear_modulus_bounds_GPa": [14.7, 18.4], "universal_anisotropy_index": 1.3, "bulk_over_shear_modulus": 2.15, "young_moduli_along_x_y_z_GPa": [29.8, 29.8, 20.8], "linear_compressibilities_along_x_y_z_per_TPa": [11.6, 11.6, 5.01], "longitudinal_sound_speed_km_per_s": 3.93, "transverse_sound_speed_km_per_s": 2.1, "mean_sound_speed_km_per_s": 2.35, "debye_temperature_K": 242, "minimum_lattice_thermal_conductivity_W_per_m_K": 0.54}, "ground_state": {"method": "r²SCAN", "program": "dft", "energy_above_hull_meV_per_atom": 28, "magnetic_order": "none"}, "run_times": {"this_property": ["r²SCAN relaxation in a fixed cell for the elastic constants, 5 runs (7 atoms, 5×5×5 k-mesh): from 9 s (1 step) to 46 s (4 steps) on 4 vCPUs, summing to 2.3 min."]}}